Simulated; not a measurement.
{"formula": "Zr3RuS6", "space_group": "R-3", "property": "orbital make-up of the electronic states", "method": {"name": "r²SCAN, with Löwdin's projections of the states", "program": "our DFT code", "known_error": "In our tests on 61 crystals, our DFT code and VASP agreed within 0.05 eV on a centre and 1 point on a share nine times in ten, but another choice of orbitals often changes a share by 10 to 60% of itself, and typically moves a centre by 0.1 eV, or by 0.3 for an early metal's d and 0.7 for a metal's p."}, "notes": ["Our DFT code projects the states on free atoms' orbitals, made orthogonal by Löwdin's method, and our own script averages over energy, so counts and shares are approximate.", "A shell's centre is the mean energy of the middle 80% of its filled states, over all its element's atoms, and its marks are the means around their 10% and 90% points. Its count includes its share of the bonds, so a formally empty shell has one too.", "Energies are from the Fermi level, and states are counted down to −12 eV, or −17 for Zr 4d and S 3p. A shell may have gaps between its marks, so its centre is a mean and needn't be a level. Weight in a distant band can pull a mark far out, and the centre too.", "Densities of states are of both spins, and are converged to about 5%, except beside narrow peaks and in dips. Those at the Fermi level are averaged over about 0.1 eV, so beside a steep edge they take in its tail.", "The rest of the states lies in shells that aren't named, such as most elements' outer s, or in no orbital, as between the atoms. Most metals' empty p shells aren't projected on, so their neighbours' counts and shares take in part of that weight."], "structure": {"cell": {"a": 6.221, "c": 17.427}, "sites": [["Zr", "3a", 0, 0, 0], ["Zr", "6c", 0, 0, 0.3264], ["Ru", "3b", 0, 0, 0.5], ["S", "18f", 0.0058, 0.3249, 0.5786]], "relaxed_in": "r²SCAN", "starting_structure": "a calculated one from the Alexandria database"}, "values": {"filled_shells": {"Zr 4d": {"electrons_per_atom": 2.8, "centre_eV": null, "lower_mark_eV": null, "upper_mark_eV": -0.5}, "Ru 4d": {"electrons_per_atom": 7.1, "centre_eV": -2.64, "lower_mark_eV": -5.7, "upper_mark_eV": -0.9}, "S 3p": {"electrons_per_atom": 4.5, "centre_eV": -4.29, "lower_mark_eV": -6.0, "upper_mark_eV": -2.4}}, "states_at_the_fermi_level_per_eV_per_atom": 0.44, "mean_states_per_eV_per_atom_in_ranges_from_the_fermi_level": {"−1.5 to 0 eV": 0.43, "−0.3 to 0 eV": 0.37, "0 to 0.3 eV": 0.45, "0 to 1.5 eV": 0.52}, "shares_at_the_fermi_level_percent": {"Zr 4d": 58, "Ru 4d": 20, "S 3p": 14, "the rest": 7}, "states_at_the_fermi_level_per_eV_per_atom_of_its_element": {"Zr 4d": 0.86, "Ru 4d": 0.9, "S 3p": 0.1}}, "ground_state": {"method": "r²SCAN", "program": "our DFT code", "energy_above_hull_meV_per_atom": 67, "magnetic_order": "none"}, "notes_on_the_results": {"notes": ["Part of Zr 4d lies far down, among the s bands, which pull its lower mark down to −10.5 eV, and can pull its centre too, which comes out at −3.99 eV, so neither is given as a value.", "Within 1.5 eV of the Fermi level the density of states, per eV and atom and averaged over about 0.1 eV, is highest (1.19) at −1.20 eV. It stays above half of that from −1.38 to −1.02 eV. Within 1.5 eV of the Fermi level it is lowest (0.020) at −0.65 eV."]}, "run_times": {"this_property": ["Our DFT code, r²SCAN single point with density of states (10 atoms, 7×7×7 k-mesh, 13×13×13 k-mesh for the density of states): 18 s on 16 vCPUs (AMD EPYC)."]}}